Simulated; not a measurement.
{"formula": "Nb4GaC3", "space_group": "P6_3/mmc", "property": "optical response and colour of a metal", "method": {"name": "r²SCAN", "program": "dft", "known_error": "In our tests on 21 metals, its reflectance near 633 nm missed the measured one by 4 percentage points in the median, but by 19 to 28 in copper, TiN and AuAl₂, and in an earlier test by 38 in VN."}, "notes": ["The spectrum is that of independent particles, without local fields or spin–orbit coupling. The free electrons' damping isn't calculated, but taken as 0.1 eV. The transitions between bands are smeared by 0.1 eV, and their lifetimes, which would smooth peaks and dips, are left out.", "A reflectance is a flat surface's at normal incidence, and the colour is that of its mirror reflection in daylight. They and ε are means over polarisations. The film is free-standing and has that mean ε, and the sunlight is AM1.5G. The sphere is far smaller than the wavelength, and a value for a range is a mean over photon energy.", "The lowest plasmon is taken as the first energy at which ε₁ rises through zero with an ε₂ under 2, or under 5 if that zero is sharp. The strongest peak of energy loss can lie far higher. Over 8 eV ε₁ often grazes zero, so the plasmon can be many eV wide, and another zero could have counted. Its energy hasn't been tested against measurement."], "values": {"unscreened_plasma_energy_of_free_electrons_eV": 3.48, "least_unscreened_plasma_energy_over_polarisations_eV": 2.69, "polarisation_of_plasmon_and_onset": "across c", "lowest_plasmon_eV": 18.1, "interband_onset_eV": null, "reflectance_percent": {"450 nm": 57, "550 nm": 59, "633 nm": 59, "650 nm": 58}, "permittivity_at_633_nm": {"ε1": 13, "ε2": 37}, "interband_ε2": {"0.5 eV": 38, "0.75 eV": 17, "1 eV": 13, "1.25 eV": 21, "1.5 eV": 33, "2 eV": 38, "3 eV": 17, "5 eV": 11}, "colour_CIELAB": {"L*": 81, "a*": 0, "b*": 2, "C*": 2}, "sunlight_absorbed_by_an_opaque_piece_percent": 44, "daylight_through_a_10_nm_film_percent": 14, "width_of_hyperbolic_range_eV": 0.0, "absorption_of_a_small_sphere_in_water_um2_per_um3": {"400 to 700 nm": 10, "700 to 1350 nm": 2.8}, "mean_interband_ε2_from_800_to_2500_nm": 21}, "structure": {"cell": {"a": 3.153, "c": 23.933}, "sites": [["Nb", "4e", 0, 0, 0.1586], ["Nb", "4f", "1/3", "2/3", 0.0559], ["Ga", "2c", "1/3", "2/3", 0.25], ["C", "2a", 0, 0, 0], ["C", "4f", "1/3", "2/3", 0.6096]], "relaxed_in": "r²SCAN", "starting_structure": "a calculated one, made by putting other elements into a structure from the Materials Project or the Crystallography Open Database and relaxing it with the learned potential PET-OMat"}, "ground_state": {"method": "r²SCAN", "program": "dft", "energy_above_hull_meV_per_atom": 0, "magnetic_order": "none"}, "notes_on_the_results": {"notes": ["The DFT code found the electrons' ground state again for the spectrum, with its own PAW datasets, at the structure that an earlier build had relaxed. The spectrum's ε₁ includes, at each photon energy, the part from the empty bands above those that are summed, and from the atoms' cores where their datasets allow that.", "The free electrons' plasma energy is 3.48 eV (3.8 across c and 2.7 along c). The plasmon is given for light polarised across c, where the crystal conducts best. That polarisation's ε₁ first rises through zero at 0.85 eV, but with an ε₂ of 15 that is too damped to count as a plasmon. The lowest zero that is sharp, or has little loss, is the plasmon at 18.10 eV.", "Up to 8 eV, the mean ε₂ of the transitions between bands has a local peak of 38 at 2.0 eV. For light polarised across c, the ε₂ of the transitions between bands is already over 1 at 0.3 eV, the lowest energy that is looked at, so no onset is given. A clear window, in which it stays under 1 just above the plasmon, is looked for only where the plasmon lies under 5 eV.", "At 633 nm, depending on the polarisation, it reflects 56% across c and 64% along c, a contrast of 8 points.", "The absorption of a small sphere of it in water has no strong, clear peak between 0.5 and 5 eV, but rises to 45 μm² per μm³ by 5 eV. The sphere's plasmon needs ε₁ near −3.5 and a small ε₂.", "From 2.86 eV to 4.00 eV, ε₁ is negative for one polarisation and positive for another, and that is the widest of several such stretches. But to count as hyperbolic it has to be larger in size than ε₂ in both, and no such range is 0.05 eV wide. Within that stretch it comes nearest at 3.80 eV, where ε is −2.7 + 12i across c and 2.4 + 14i along c.", "ε₁ only grazes zero at the plasmon of 18.10 eV, so a small change in ε₁ would remove that crossing. At energies just above the plasmon it stays under 0.01, and it turns negative again at 18.36 eV. Its widest positive stretch after that is from 22.31 eV to the spectrum's end, at 24.00 eV."]}, "run_times": {"this_property": ["r²SCAN single point with independent-particle optics (16 atoms, 392 k-points, 110 empty bands, k·p interpolation between the k-points): 28 s on 16 vCPUs (Intel Xeon)."]}}